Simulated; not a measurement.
{"formula": "Li4MoO5", "space_group": "P-1", "property": "dielectric response", "method": {"name": "r²SCAN perturbation theory, at 0 K", "program": "dft", "known_error": "In our tests against measurements, in r²SCAN, electronic permittivities under 5, in transition metals' compounds, were typically 10% off (4 crystals), and static ones from 20 to 40 were 16% off (20, mostly measured at room temperature)."}, "notes": ["The indices and the reflectance, at normal incidence, hold well below the gap and above the vibrations, and the polarisability is by Clausius and Mossotti's relation. A single permittivity is a mean over directions, and the single index and the reflectance follow from the mean electronic permittivity. The principal indices are listed lowest first, and the birefringence is their spread.", "Tensors have x along a and y in the plane of a and b, and a Born tensor is that of the atom at its site's listed position, with a row for each direction of the field. An element's sites are numbered in the structure's order.", "The listed frequencies are harmonic, at Γ and transverse, with each degenerate set given once. Stability away from Γ wasn't calculated.", "The remaining notes are on the crystal's structure and ground state.", "A real form can lie above another if it is made at high pressure or temperature. DFT can also misrank two forms, as r²SCAN puts rutile above anatase, and hcp Co above bcc.", "In a wide-gap oxide of Ti, V, Nb, Ta, Mo or W, the gap in r²SCAN is typically 0 to 15% below the measured edge of absorption, by our tests."], "caution": "Some of these results are doubtful; see the notes after them.", "values": {"static_permittivity": 20.5, "electronic_permittivity": 3.98, "ionic_permittivity": 16.5, "refractive_index": 1.99, "principal_refractive_indices": [1.912, 2.025, 2.043], "birefringence": 0.131, "reflectance_below_the_gap": 0.11, "electronic_polarisability_Å3_per_formula_unit": 10.5, "static_permittivity_tensor": [[18.7, -0.7, 0.5], [-0.7, 18.1, 1.6], [0.5, 1.6, 24.7]], "electronic_permittivity_tensor": [[4.04, 0.18, 0.01], [0.18, 3.75, 0.05], [0.01, 0.05, 4.14]], "born_charges_e": [{"site": "Li1", "mean": 0.96, "tensor": [[1.6, -0.3, 0.1], [0.02, 0.52, 0.14], [0.13, 0.21, 0.77]]}, {"site": "Li2", "mean": 1.24, "tensor": [[0.73, -0.12, -0.4], [-0.09, 1.53, -0.16], [-0.44, -0.18, 1.47]]}, {"site": "Li3", "mean": 1.32, "tensor": [[1.2, 0.05, 0.19], [0.09, 1.57, -0.1], [0.31, -0.25, 1.2]]}, {"site": "Li4", "mean": 1.04, "tensor": [[1.32, 0.01, 0.01], [-0.02, 0.48, 0.27], [0.01, 0.25, 1.31]]}, {"site": "Li5", "mean": 1.13, "tensor": [[1.05, 0.17, -0.04], [-0.05, 1.56, -0.26], [-0.1, -0.18, 0.79]]}, {"site": "Mo", "mean": 5.71, "tensor": [[5.85, 0.56, 0.03], [0.56, 4.99, 0.19], [-0.03, 0.29, 6.29]]}, {"site": "O1", "mean": -2.07, "tensor": [[-2.9, -1.06, 0.23], [-0.86, -1.88, 0.21], [0.2, 0.1, -1.43]]}, {"site": "O2", "mean": -2.05, "tensor": [[-1.79, 0.35, -0.75], [0.2, -1.55, 0.51], [-0.89, 0.72, -2.83]]}, {"site": "O3", "mean": -2.1, "tensor": [[-2.71, -0.96, 0.27], [-0.87, -2.05, 0.12], [0.29, 0.17, -1.55]]}, {"site": "O4", "mean": -2.15, "tensor": [[-1.57, 0.39, -0.3], [0.31, -1.83, -0.22], [-0.25, -0.26, -3.04]]}, {"site": "O5", "mean": -1.93, "tensor": [[-1.62, 0.7, 0.52], [0.68, -2.32, -0.72], [0.63, -0.85, -1.85]]}], "infrared_active_frequencies_cm-1": [167, 175, 226, 237, 257, 266, 271, 278, 281, 303, 329, 335, 337, 357, 378, 394, 402, 409, 416, 435, 448, 456, 470, 486, 502, 606, 644, 669, 742, 796], "permittivity_that_each_adds": [2.04, 1.99, 2.12, 0.88, 0.12, 2.4, 0.3, 1.17, 0.44, 0.09, 0.56, 0.6, 0.06, 0.98, 0.1, 0.56, 0.07, 0.12, 0.32, 0.26, 0.11, 0.15, 0.11, 0.05, 0.03, 0.36, 0.28, 0.06, 0.11, 0.07], "other_optical_frequencies_cm-1": [82, 163, 180, 231, 241, 259, 265, 294, 301, 320, 333, 340, 358, 377, 384, 394, 421, 451, 461, 475, 491, 504, 564, 601, 699, 725, 822], "highest_polar_longitudinal_frequency_cm-1": 861}, "structure": {"cell": {"a": 5.045, "b": 5.111, "c": 7.652, "alpha": 107.93, "beta": 102.26, "gamma": 101.52}, "sites": [["Li", "1a", 0, 0, 0], ["Li", "1f", 0.5, 0, 0.5], ["Li", "2i", 0.0784, 0.1872, 0.703], ["Li", "2i", 0.1878, 0.3844, 0.3886], ["Li", "2i", 0.2809, 0.6046, 0.0986], ["Mo", "2i", 0.3979, 0.7678, 0.7824], ["O", "2i", 0.0755, 0.6069, 0.8447], ["O", "2i", 0.1696, 0.8125, 0.5753], ["O", "2i", 0.2759, 0.0129, 0.2479], ["O", "2i", 0.3688, 0.1782, 0.9595], ["O", "2i", 0.4504, 0.4259, 0.6614]], "relaxed_in": "r²SCAN", "starting_structure": "a measured one from the Crystallography Open Database"}, "ground_state": {"method": "r²SCAN", "program": "dft", "energy_above_hull_meV_per_atom": 11, "magnetic_order": "none"}, "notes_on_the_results": {"notes": ["The k-mesh may be coarse for the vibrations. It wasn't refined further, since a small error in their forces would change the static permittivity by under 4%.", "Of the 16.5 that the ions add to the mean permittivity, 2.40 comes from the vibration at 266 cm⁻¹ (kinetic energy 48% O and 43% Li), 2.12 from that at 226 cm⁻¹ (57% Li, 27% O and 16% Mo) and 2.04 from that at 167 cm⁻¹ (86% Li). The polar vibrations' mean frequency, weighted by what each adds and taken over inverse squares, is 240 cm⁻¹.", "The lowest optical vibration's kinetic energy is 74% Mo and 17% O, and the highest one's 91% O.", "The structure's symmetry forbids piezoelectricity.", "The remaining notes are on the crystal's structure and ground state.", "The crystal lies 11 meV per atom above another structure of this formula, one from OQMD in space group C2/c."]}, "run_times": {"this_property": ["r²SCAN DFPT Γ-point phonons, permittivity and Born charges with their ground state (20 atoms, 60 k-points, further k-points of its own for the field's response): 32 s on 16 vCPUs (AMD EPYC)."]}}